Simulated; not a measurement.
{"formula": "SrTeSe2", "space_group": "Pmn2_1", "property": "orbital make-up of the electronic states", "method": {"name": "r²SCAN+rVV10, with Löwdin's projections of the states", "program": "our DFT code", "known_error": "In our tests on 61 crystals, our DFT code and VASP agreed within 0.05 eV on a centre and 1 point on a share nine times in ten, but another choice of orbitals often changes a share by 10 to 60% of itself, and typically moves a centre by 0.1 eV, or by 0.3 for an early metal's d and 0.7 for a metal's p."}, "notes": ["Our DFT code projects the states on free atoms' orbitals, made orthogonal by Löwdin's method, and our own script averages over energy, so counts and shares are approximate.", "A shell's centre is the mean energy of the middle 80% of its filled states, over all its element's atoms, and its marks are the means around their 10% and 90% points. Its count includes its share of the bonds, so a formally empty shell has one too.", "Energies are from the valence-band top, and states are counted down to −17 eV. A shell may have gaps between its marks, so its centre is a mean and needn't be a level. Weight in a distant band can pull a mark far out, and the centre too.", "The shares of the highest filled and the lowest empty state are means over any states that are degenerate with them. Those within 0.3 eV can differ, since a flatter band nearby can outweigh that state.", "The rest of the states lies in shells that aren't named, such as most elements' outer s, or in no orbital, as between the atoms. Most metals' empty p shells aren't projected on, so their neighbours' counts and shares take in part of that weight.", "The empty d shell of Sr is projected on for the shares, and not for the counts.", "The d shell of Sr is wide enough to take in part of the neighbours' states, so its weight in the filled states can be too high.", "These states are calculated without spin–orbit coupling, which would split Se 4p and Te 5p.", "The remaining notes are on the crystal's structure and ground state.", "Without spin–orbit coupling, a narrow gap in r²SCAN+rVV10 of a compound of Sb, Te, Hg or Tl can be too wide as well as too narrow."], "structure": {"cell": {"a": 7.893, "b": 4.602, "c": 6.924}, "sites": [["Sr", "2a", 0, 0.2269, 0], ["Te", "2a", 0, 0.5835, 0.4159], ["Se", "4b", 0.2365, 0.7428, 0.1664]], "relaxed_in": "r²SCAN+rVV10", "starting_structure": "a calculated one from the Alexandria database"}, "values": {"filled_shells": {"Te 5s": {"electrons_per_atom": 1.9, "centre_eV": -10.92, "lower_mark_eV": -13.6, "upper_mark_eV": -5.8}, "Te 5p": {"electrons_per_atom": 3.9, "centre_eV": -2.85, "lower_mark_eV": null, "upper_mark_eV": -0.3}, "Se 4p": {"electrons_per_atom": 4.8, "centre_eV": -2.22, "lower_mark_eV": -4.4, "upper_mark_eV": -0.8}}, "shares_within_0.3_eV_of_the_valence_band_top_percent": {"Te 5p": 48, "Se 4p": 42, "Sr 4d": 6, "Te 5s": 2, "the rest": 3}, "shares_within_0.3_eV_of_the_conduction_band_bottom_percent": {"Te 5p": 48, "Se 4p": 35, "Sr 4d": 6, "Te 5s": 3, "the rest": 8}, "shares_of_the_highest_filled_state_percent": {"Te 5p": 48, "Se 4p": 41, "Sr 4d": 5, "Te 5s": 3, "the rest": 3}, "shares_of_the_lowest_empty_state_percent": {"Te 5p": 56, "Se 4p": 29, "Sr 4d": 6, "the rest": 9}}, "ground_state": {"method": "r²SCAN+rVV10", "program": "our DFT code", "energy_above_hull_meV_per_atom": 71, "magnetic_order": "none"}, "notes_on_the_results": {"notes": ["Part of Te 5p lies far down, among the s bands, which pull its lower mark down to −6.7 eV, so that isn't given as a value."]}, "run_times": {"this_property": ["Our DFT code, r²SCAN+rVV10 single point with density of states, 2 runs (8 atoms, 140 k-points, 672-point k-mesh for the density of states): 30 to 54 s each on 16 vCPUs (AMD EPYC).", "Of these, the runs added for the analysis of the shells (methods run: r²SCAN+rVV10) used 8.0 vCPU-minutes.", "Of these, the runs added for the analysis of the band edges (methods run: r²SCAN+rVV10) used 14 vCPU-minutes.", "A calculation may also rest on runs that weren't added for it."]}}